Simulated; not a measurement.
{"formula": "Bi2Mo2O9", "space_group": "P2_1/c", "property": "the optical frequencies, with the atoms that move in each", "method": {"name": "lattice dynamics at Γ, starting from the crystal as relaxed in PBE", "program": "our DFT code", "run_in": "PBE", "as_run": ["Our DFT code calculated the vibrations at Γ by perturbation theory in PBE, for the relaxed crystal."], "in_general": "The harmonic frequencies at the zone centre of the primitive cell are calculated in the ground state's own method and magnetic order, for a metal or an insulator. They leave out the longitudinal shift, anharmonicity and the rest of the zone, so they can't show that a crystal is stable. Against 15 or more crystals' measurements, r²SCAN's and HSE06's highest frequency was typically 2 or 3% off, more if soft. Our DFT code gives the force constants, or VASP the forces on displaced atoms, from which our own scripts take them. The scripts impose the crystal's symmetry and the acoustic sum rule, and find the modes."}, "notes": ["Our DFT code calculated the vibrations at Γ by perturbation theory in PBE, for the relaxed crystal."], "values": {"lowest_optical_vibration_at_Γ_in_cm⁻¹": 29, "highest_vibration_at_Γ_without_the_longitudinal_shift_in_cm⁻¹": 898}, "structure": {"cell": {"a": 12.038, "b": 10.992, "c": 17.099, "beta": 134.51}, "sites": [["Bi", "4e", 0.0019, 0.1241, 0.2422], ["Bi", "4e", 0.3396, 0.619, 0.2521], ["Bi", "4e", 0.3449, 0.6249, 0.6055], ["Bi", "4e", 0.3603, 0.1204, 0.5999], ["Mo", "4e", 0.0054, 0.6249, 0.9221], ["Mo", "4e", 0.0088, 0.6291, 0.5911], ["Mo", "4e", 0.3263, 0.6231, 0.9172], ["Mo", "4e", 0.3372, 0.1306, 0.9214], ["O", "4e", 0.0759, 0.2424, 0.6756], ["O", "4e", 0.078, 0.5065, 0.8976], ["O", "4e", 0.0874, 0.0069, 0.9044], ["O", "4e", 0.0971, 0.7441, 0.695], ["O", "4e", 0.1361, 0.2032, 0.0335], ["O", "4e", 0.149, 0.058, 0.5987], ["O", "4e", 0.1586, 0.5686, 0.6029], ["O", "4e", 0.1709, 0.684, 0.0582], ["O", "4e", 0.2061, 0.5141, 0.8108], ["O", "4e", 0.2158, 0.2525, 0.8957], ["O", "4e", 0.2193, 0.7456, 0.9079], ["O", "4e", 0.2275, 0.0092, 0.8255], ["O", "4e", 0.4247, 0.5476, 0.0427], ["O", "4e", 0.4411, 0.0712, 0.0568], ["O", "4e", 0.4539, 0.6867, 0.907], ["O", "4e", 0.4592, 0.1817, 0.9062], ["O", "4e", 0.466, 0.7371, 0.7536], ["O", "4e", 0.474, 0.009, 0.7473]], "relaxed_in": "PBE", "starting_structure": "a measured one from the Crystallography Open Database"}, "notes_on_the_results": {"notes": ["Optical vibrations at Γ in cm⁻¹, each with the element that has the largest share of its kinetic energy: 29 (95% Bi), 29 (85% Bi), 32 (71% Bi), 32 (70% Bi), 36 (94% Bi), 37 (76% Bi), 39 (83% Bi), 40 (63% Bi), 41 (75% Bi), 41 (82% Bi), 44 (69% Bi), 47 (85% Bi), 47 (61% Bi), 47 (61% Bi), 47 (68% Bi), 48 (42% Mo), 54 (69% Bi), 55 (53% Bi), 55 (78% Bi), 56 (59% Bi), 56 (50% Bi), 57 (89% Bi), 58 (54% Bi), 59 (42% Bi), 60 (75% Bi), 61 (69% Bi), 62 (72% Bi), 64 (49% Bi), 64 (59% Bi), 64 (45% Mo), 64 (61% Bi), 65 (46% Bi), 66 (45% Bi), 68 (43% Mo), 68 (74% Bi), 69 (66% Bi), 70 (46% Mo), 71 (41% Bi), 72 (54% Bi), 73 (41% Mo), 74 (43% Bi), 75 (46% Bi), 76 (74% Bi), 76 (55% Bi), 76 (57% Bi), 80 (41% Mo), 80 (37% Bi), 80 (48% Mo), 80 (43% Mo), 82 (47% Bi), 83 (52% Bi), 85 (45% Mo), 85 (61% Bi), 86 (37% Bi), 88 (39% Mo), 88 (55% Mo), 89 (39% Bi), 90 (41% Mo), 93 (57% Bi), 94 (45% Mo), 94 (46% Bi), 95 (40% O), 96 (35% Bi), 98 (39% Mo), 98 (57% O), 100 (47% Mo), 100 (53% Mo), 101 (44% Bi), 105 (43% Mo), 106 (42% Bi), 107 (36% Bi), 107 (45% Mo), 107 (44% O), 109 (44% O), 109 (41% Mo), 111 (37% Mo), 112 (47% Bi), 112 (42% Mo), 114 (43% O), 116 (44% O), 117 (48% O), 118 (48% O), 119 (41% O), 120 (47% Bi), 121 (44% Mo), 126 (49% Bi), 128 (53% O), 130 (43% O), 130 (42% O), 131 (39% O), 131 (66% O), 133 (45% O), 133 (55% O), 135 (43% Mo), 140 (61% O), 141 (74% O), 141 (45% Bi), 143 (75% O), 150 (69% O), 152 (65% O), 152 (82% O), 155 (86% O), 155 (76% O), 157 (91% O), 158 (73% O), 162 (83% O), 163 (82% O), 164 (87% O), 164 (82% O), 166 (78% O), 168 (81% O), 169 (90% O), 170 (87% O), 171 (83% O), 173 (82% O), 173 (89% O), 174 (85% O), 182 (82% O), 182 (84% O), 183 (85% O), 183 (88% O), 184 (94% O), 187 (91% O), 188 (85% O), 189 (89% O), 189 (86% O), 189 (85% O), 190 (90% O), 193 (94% O), 196 (90% O), 201 (81% O), 204 (83% O), 204 (94% O), 205 (87% O), 207 (91% O), 208 (86% O), 210 (80% O), 214 (94% O), 221 (91% O), 221 (86% O), 227 (84% O), 228 (89% O), 230 (85% O), 237 (90% O), 242 (91% O), 244 (90% O), 245 (87% O), 252 (89% O), 253 (91% O), 256 (87% O), 256 (88% O), 258 (88% O), 259 (89% O), 262 (88% O), 271 (83% O), 273 (90% O), 273 (94% O), 276 (91% O), 276 (95% O), 277 (87% O), 277 (93% O), 279 (88% O), 281 (83% O), 282 (92% O), 284 (98% O), 288 (99% O), 288 (93% O), 289 (89% O), 289 (98% O), 292 (88% O), 293 (93% O), 295 (83% O), 298 (97% O), 299 (94% O), 300 (95% O), 302 (95% O), 303 (94% O), 304 (91% O), 304 (98% O), 311 (94% O), 312 (96% O), 312 (91% O), 316 (96% O), 317 (96% O), 319 (94% O), 321 (97% O), 322 (95% O), 324 (98% O), 324 (97% O), 328 (97% O), 329 (95% O), 330 (98% O), 333 (97% O), 334 (94% O), 338 (96% O), 339 (93% O), 340 (92% O), 341 (95% O), 343 (97% O), 344 (92% O), 345 (92% O), 345 (94% O), 348 (97% O), 350 (94% O), 350 (95% O), 351 (95% O), 351 (96% O), 353 (94% O), 355 (94% O), 356 (94% O), 358 (94% O), 358 (93% O), 359 (93% O), 362 (95% O), 362 (94% O), 364 (98% O), 365 (96% O), 365 (95% O), 367 (91% O), 368 (87% O), 369 (92% O), 370 (94% O), 372 (96% O), 374 (90% O), 375 (93% O), 376 (89% O), 376 (88% O), 378 (91% O), 384 (90% O), 397 (99% O), 399 (98% O), 401 (98% O), 402 (98% O), 414 (98% O), 416 (97% O), 441 (92% O), 441 (92% O), 442 (92% O), 476 (93% O), 480 (95% O), 496 (95% O), 548 (98% O), 549 (98% O), 570 (97% O), 570 (97% O), 682 (77% O), 683 (76% O), 690 (77% O), 693 (78% O), 699 (75% O), 704 (75% O), 705 (77% O), 713 (77% O), 715 (78% O), 715 (78% O), 716 (78% O), 719 (78% O), 725 (78% O), 728 (77% O), 731 (78% O), 736 (76% O), 736 (77% O), 737 (79% O), 739 (79% O), 739 (78% O), 742 (77% O), 743 (77% O), 748 (77% O), 749 (79% O), 751 (77% O), 759 (80% O), 762 (78% O), 762 (80% O), 763 (79% O), 763 (78% O), 771 (79% O), 773 (80% O), 775 (79% O), 775 (80% O), 785 (81% O), 785 (81% O), 786 (80% O), 798 (81% O), 803 (82% O), 804 (81% O), 810 (85% O), 818 (86% O), 825 (86% O), 832 (85% O), 839 (90% O), 850 (93% O), 860 (91% O), 862 (93% O), 865 (99% O), 867 (98% O), 868 (99% O), 870 (98% O), 872 (93% O), 874 (97% O), 875 (96% O), 876 (92% O), 876 (96% O), 879 (93% O), 880 (93% O), 891 (89% O), 893 (92% O), 894 (91% O), 896 (90% O), 898 (87% O). In a polar crystal these are the transverse frequencies.", "Each element's frequency in cm⁻¹, if one of its atoms moved in every primitive cell, all in step, with the other atoms held, as a root mean square over sites and directions: Bi 106, Mo 384 and O 467. The root mean square of all the frequencies at Γ, with the three acoustic ones as zero, is 419 cm⁻¹."]}, "run_times": {"this_calculation": ["Our DFT code, PBE DFPT Γ-point phonons with their ground state (104 atoms, 12 k-points): 8.6 h on 16 vCPUs (AMD EPYC)."]}}